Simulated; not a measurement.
{"formula": "Fe3Pt", "space_group": "Pm-3m", "property": "the formation energy and the cohesive energy", "method": {"name": "the RPA on formation and cohesion, starting from the crystal as relaxed in r²SCAN", "program": "VASP 6.6.1", "as_run": ["VASP calculated the energy by the RPA, with exact exchange, on r²SCAN's orbitals, for the structure that r²SCAN relaxed, and moved no atom."], "by_quantity": ["formation energy, cohesive energy: RPA"], "in_general": "Exact exchange plus correlation in the random-phase approximation (RPA), on r²SCAN's orbitals, for the relaxed crystal, its elements and most free atoms, without vibrations. It takes metals and magnets. In our tests it missed 41 measured formation enthalpies by 0.05 eV per atom on average, and r²SCAN by 0.07. Twelve light insulators' cohesive energies were 0.1 to 0.4 eV per atom below the measurements in Goldzak et al. (2022). VASP gives the exchange and correlation energies. In a second check, our DFT code repeats them for the crystal and most elements, but no free atom. Our own scripts combine and extrapolate runs with several cutoffs, k-meshes, boxes and frozen cores.", "caveats": ["In our two tests on magnetic alloys the RPA was no surer than r²SCAN: both came within 0.02 eV per atom of CoPt's measured formation enthalpy, and bound FePt about 0.1 too strongly.", "The error is judged from the changes with the k-mesh and from tests against a second program. The cohesive energy's error also has an allowance for the free atoms, which is largest, and partly a guess, for an open d shell. Both errors leave out the RPA's own error.", "The RPA's orbitals, r²SCAN's and not PBEsol's, were chosen here partly because they matched measured energies and volumes slightly better, in tests that may have included this crystal."]}, "notes": ["VASP calculated the energy by the RPA, with exact exchange, on r²SCAN's orbitals, for the structure that r²SCAN relaxed, and moved no atom.", "In our two tests on magnetic alloys the RPA was no surer than r²SCAN: both came within 0.02 eV per atom of CoPt's measured formation enthalpy, and bound FePt about 0.1 too strongly.", "The energy of Fe₃Pt is raised by an estimated 0.02 eV per atom, in step with its pure elements' when their magnetism is taken from PBEsol's orbitals, which give truer moments.", "Each code has its own such shift, which cancels in a formation energy as far as the atoms keep their elements' moments.", "The error is judged from the changes with the k-mesh and from tests against a second program. The cohesive energy's error also has an allowance for the free atoms, which is largest, and partly a guess, for an open d shell. Both errors leave out the RPA's own error. The calculations went as far as 125 k-points for Fe₃Pt, with reduced cutoffs on the finest mesh."], "structure": {"cell": {"a": 3.746}, "sites": [["Fe", "3c", 0, 0.5, 0.5], ["Pt", "1a", 0, 0, 0]], "relaxed_in": "r²SCAN", "starting_structure": "a measured one from the Crystallography Open Database"}, "values": {"formation_energy_by_the_RPA_in_eV_per_atom": -0.24, "cohesive_energy_by_the_RPA_in_eV_per_atom": 4.8}, "notes_on_the_results": {"notes": ["Formation energy by the RPA: −0.24 ± 0.07 eV per atom, from ferromagnetic bcc Fe (space group Im-3m) and fcc Pt (space group Fm-3m), whose energies were found beforehand. r²SCAN makes the moments of metallic Fe too large, so the magnetic part of its energy is the RPA's on PBEsol's orbitals, which in VASP raises the metal's energy by 0.03 eV for each Fe atom. Solid Fe and Pt are as r²SCAN+rVV10 relaxed them.", "r²SCAN itself gives a formation energy of −0.155 eV per atom.", "Cohesive energy by the RPA: 4.80 ± 0.46 eV per atom, from free atoms, without zero-point motion. For comparison, it gives 4.2 ± 0.6 for ferromagnetic bcc Fe and 5.6 ± 0.3 for fcc Pt, in eV per atom.", "r²SCAN itself gives a cohesive energy of 5.07 eV per atom. All of these leave out spin–orbit coupling, which lowers a free atom of Pt, whose shell is open. That alone would make a measured cohesive energy lower, by up to about 0.18 eV per atom.", "Fe₃Pt was run with spin, in the magnetic order that it was relaxed in, and r²SCAN's orbitals give it up to 3.1 μB on an atom."], "on_the_method": {"uncertainty_of_the_calculation": {"formation energy": "0.07 eV per atom", "cohesive energy": "0.46 eV per atom"}}}, "run_times": {"this_calculation": ["Choice of k-meshes: 1 s on 4 vCPUs (AMD EPYC).", "VASP, r²SCAN ground state, 2 runs (4 atoms, spin-polarised): 29 s (3×3×3 k-mesh) and 5.0 min (18×18×18 k-mesh) on 16 vCPUs.", "VASP, RPA@r²SCAN total energy with its ground state (4 atoms, 3×3×3 k-mesh, 460 eV cutoff, all bands, 307 eV response cutoff, spin-polarised): 9.3 min on 32 vCPUs (AMD EPYC).", "VASP, RPA@r²SCAN total energy at reduced cutoffs with its ground state, 2 runs (4 atoms, 380 eV cutoff, bands to 220 eV, 150 eV response cutoff, spin-polarised): 2.0 min (3×3×3 k-mesh) and 11 min (4×4×4 k-mesh) on 16 vCPUs.", "VASP, RPA@r²SCAN total energy at reduced cutoffs with its ground state (4 atoms, 5×5×5 k-mesh, 380 eV cutoff, bands to 220 eV, 150 eV response cutoff, spin-polarised): 10 min on 32 vCPUs (AMD EPYC).", "Together these used 15 vCPU-hours."]}}